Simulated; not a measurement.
{"title": "A matched pair for the selective deposition of Mo: MoCl₅, with HexSH as the inhibitor, on Mo(110) and on Si₃N₄", "precursor": "MoCl₅ [molybdenum pentachloride]", "inhibitor": "HexSH [hexanethiol]", "co-reactant": "H₂ [hydrogen]", "series": ["Selective deposition: MoCl₅ [molybdenum pentachloride], after each inhibitor, on two surfaces. The first is bare Mo(110), and the second is amorphous Si₃N₄ with 4.3 NH₂ and 4.3 NH per nm²"], "method": "Plane-wave PAW DFT, on periodic slabs. Learned potentials quenched any glass and proposed the poses and paths, and r²SCAN+rVV10 refined the lowest, so it gives the structures, bond lengths and charges. The other functionals' energies are single points on those structures, with hybrids only where the slab has a gap. A lower pose or path may exist, and only a few sorts of first reaction were searched. On a layer those were up to three sorts at what is left of the surface, and one attack on the inhibitor.", "known_errors": "Such calculations failed our test of whether they predict a measured selectivity. A kinetic rule, which we fixed beforehand, turned their energies into a call of growth on one surface, on the other, or with no selectivity. It was right for 22 of 50 published cases (44%), where always saying “no selectivity” is right for 25. Of the 25 selective cases it got 6 and had 3 backwards, and it called 9 of the other 25 selective. Where all the functionals agreed it was right for 19 of 38. On 24 further cases it got 11, as does that same guess. This tests the slabs, the energies and that rule together, and says nothing of any one energy's accuracy. The simpler comparisons of rates that are given here weren't tested themselves, and neither they nor the methods' agreement should be read as a forecast of whether or where a film grows. Each surface is one small, ideal patch, which is taken to stay as it is. A rate is that of the most reactive site that was found, however scarce, so a face with few such sites can seem as reactive as one with many. Steps, grain boundaries, dirt, later reactions, the precursor's decomposition in the gas and the growth of nuclei are left out, so a ratio of first steps' rates isn't a film's selectivity. This method's transition states missed our check against measurements: r²SCAN+rVV10 put 18 of 19, mostly of small molecules on silicon and metals, lower against the gas than experiments do, and was off by 0.38 eV on average (76% of their mean size, or 3.7 decades in a rate at 250 °C), and rev-vdW-DF2 by 0.30 eV (59%). A second check judged r²SCAN+rVV10's mean errors by pass marks that we fixed beforehand. Its measurements are mostly of small molecules, and its desorptions mostly of weakly bound ones, near 200 K. The 55 free-energy barriers to desorption from metals were 22% off, mostly too high, which passes, but is no better than guessing one value for all (rev-vdW-DF2 was 30% off, mostly too low, and misses). Without Au and Ag r²SCAN+rVV10's error is 32%, which would miss. The 31 on bare oxides and graphite were 18% off, which passes (rev-vdW-DF2 was 29% off, and misses). The 20 prefactors of desorption were 1.5 decades off, mostly too high, which only just passes, but is no better than guessing one value for all. The 16 free-energy barriers to a first reaction on metals were 26% off, mostly too low, which misses (rev-vdW-DF2 was 26% off, mostly too low, and misses). The 14 free-energy barriers to a layer's decomposition on metals were 51% off, mostly too high, which misses, and is no better than guessing one value for all (rev-vdW-DF2 was 50% off, and misses). The worst was four times too high, in a perfect layer that left its fragments no free site, and 3 more layers gave no value. The 10 chances that a precursor reacts at a collision were 4.2 decades off, too high in 8, which misses, and is no better than guessing one value for all (rev-vdW-DF2 was 4.0 decades off, too high in 8, and misses). About half of those references are our estimates from the dose that saturates a face, whereas the calculation is for its best site. The 12 chances that H₂ or CH₄ reacts at a collision with a metal were 1.6 decades off, too high in 12, which passes (rev-vdW-DF2 was 1.0 decades off, too high in 10, and passes). The 43 full layers' densities were 27% off, which misses. On metals the outcome was right for 42 of 43 molecules that react on heating, and 18 of 27 that leave whole, which misses. Another 5 of its slowest cases hadn't ended. No rate was checked for a precursor of Mo, Ru or Hf, on a native oxide, or for any precursor on a layer. The Si₃N₄ slab isn't in its lowest form. The values here count from the slab as it was prepared, unless they say otherwise.", "definitions": "Energies are electronic ones, in eV, with no zero-point term. A binding energy, a top and a reaction energy count from the surface and the molecule apart, and are negative where they lie lower. A reaction's top is its highest saddle, or what stands in for one, and its products may lie higher still. Its barrier is that top above the whole molecule's bound state, as it's given. No barrier was searched between that state and the gas or a path's start, so the desorption barrier is taken as the binding's size. A reaction's values are those of the site where its path was followed, and its product may lie lower at another. A table of the fastest reaction's rates takes each method's own fastest at each temperature. But on a layer each reaction's way in from the gas was followed too, and gives the top where it's the harder step. A layer's loss counts from the intact layer, with any co-reactant apart. It's that of one of the better-held molecules, so a weaker one may go sooner, and the last ones later. A method that has no value for it is given r²SCAN+rVV10's in the fates. Those and the uptakes are a freshly dosed layer's, before any co-reactant. A star marks what is bound to the surface, and ·H a molecule or ligand that has taken up a hydrogen.", "rates": {"about": "Rates are by transition-state theory, from each named method's energies on r²SCAN+rVV10's structures, with a value for each temperature. The spread is the range of the methods' logarithms. rev-vdW-DF2 and optB88-vdW are close kin, so their agreement shows little. Gases are ideal, with their translation, rigid rotation, symmetry number and spin. Calculated vibrations are r²SCAN+rVV10's harmonic ones, of the whole molecule and of the surface's light atoms that it engages. A small imaginary one counts as real, and any under 50 cm⁻¹ is raised to that. Vibrations from the clean face are r²SCAN+rVV10's harmonic ones for the same sort of state without the inhibitor, so they leave out any entropy that crowding takes. Estimated vibrations come from a rule of ours, which turns a gas's rigid motions into soft vibrations and is fitted to calculated ones, so their prefactors are only typical ones. On 919 calculated states, most of them outside that fit, it misses the free energy's thermal part by 12% on average (about 13-fold in a rate at 280 °C), and by far more with bulky ligands, so it's shifted to match a like calculated state where there is one. Every site is taken to cover 0.2 nm², to match the calculated one, to ignore its neighbours and to trap each molecule that strikes it while it's empty. Desorption follows from that by detailed balance. “At once” marks a constant over kT/h, about 10¹³ s⁻¹, where this theory fails and no spread is given. A reaction's rate is how fast an unreacted site is converted for good, if that were its only reaction. A product can fall back until its by-product leaves, or until a further step uses it up, which is assumed to take a second. Only the time that a site spends unreacted is counted, so a rate can exceed that step's. A reaction with no barrier, whose product lies below the bound molecule, is taken straight from the gas, with no wait as that molecule, so its rate is an upper limit. A layer's group that leaves as a molecule counts as lost only once it's in the gas. An H atom that splits off an arriving molecule on a metal is assumed not to return. The rate includes the wait for a molecule, so it can't exceed the collisions, and methods that all reach that limit may still differ on the barrier. Tunnelling, other conformers and a weakly bound molecule's free gliding are left out, so the spread isn't the whole error. These are single steps on an ideal face, and not rates of growth.", "celsius": [250, 400, 550], "pressures_Pa": {"inhibitor": 100, "co-reactant": 100}}, "surfaces": {"Mo(110)": {"is": "bare Mo(110)", "work_function_eV": {"r²SCAN+rVV10": 4.74}}, "Si₃N₄": {"is": "amorphous Si₃N₄ with 4.3 NH₂ and 4.3 NH per nm²", "note": "This is one patch of 1.2 nm² of one glass, whose sites differ from each other and from other patches'. Its top has tetrahedra that share an edge, which may be unusually reactive.", "slab's_band_edges_from_the_vacuum_eV": {"r²SCAN+rVV10": {"highest_filled": -4.53, "lowest_empty": -0.76}, "HSE06-D3(BJ)": {"highest_filled": -5.15, "lowest_empty": -0.75}}}}, "precursor_on_the_clean_surfaces": {"Mo(110)": {"cell": "1.12 nm², 64 atoms before the gas, 3×3 k-points and 510 eV", "doubts": ["Some of these results are doubtful; see the notes after them."], "whole_molecule": {"held_by": "4 bonds between its Mo and the face's Mo and 8 bonds between its Cl and the face's Mo", "shortest_distances_Å": {"its Mo to the face's Mo": 2.58, "its Cl to the face's Mo": 2.41}, "its_most_stretched_bond": "Mo–Cl, by 16%", "bader_charge_of_the_bound_molecule_e": -1.8, "binding_energy_eV": {"r²SCAN+rVV10": -6.78, "rev-vdW-DF2": -6.31, "optB88-vdW": -6.23, "spread": "0.55 eV (8%)"}, "vibrations": "calculated", "desorption": {"log10_prefactor_per_second_at_400_C": 17.4, "log10_rate_constant_per_second": {"r²SCAN+rVV10": [-46.6, -32.3, -23.3], "rev-vdW-DF2": [-42.0, -28.8, -20.4], "optB88-vdW": [-41.3, -28.2, -19.9], "spread": [5.3, 4.1, 3.4]}}}, "fastest_reaction_by_r²SCAN+rVV10_at_400_C": {"equation": "MoCl₅ → MoCl₄* + Cl*", "doubts": ["Some of these results are doubtful; see the notes after them."], "sort": "scission of its Mo–Cl bond", "bader_charge_of_the_gas's_atoms_at_its_end_e": -2.19, "reaction_energy_eV": {"r²SCAN+rVV10": -7.56, "rev-vdW-DF2": -6.98, "optB88-vdW": -6.85, "spread": "0.71 eV (9%)"}, "vibrations": "calculated", "notes_on_the_results": {"doubts": ["No barrier was found on the path to its product, so its rate is an upper limit."]}}, "notes_on_the_results": {"doubts": ["The search for poses also met a reacted state (MoCl₅ → MoCl₃* + Cl* + Cl*) at about -7.7 eV in r²SCAN+rVV10, below the bound molecule and every product on the surface that is given. No path to it is given, so the molecule may be held more firmly than these values and rates suggest."]}}, "Si₃N₄": {"doubts": ["Some of these results are doubtful; see the notes after them."], "whole_molecule": {"held_by": "1 bond between its Mo and the face's N and 2 hydrogen bonds between its Cl and the face's H", "shortest_distances_Å": {"its Mo to the face's N": 1.88, "its Cl to the face's H": 2.08}, "its_most_stretched_bond": "Mo–Cl, by 10%", "bader_charge_of_the_bound_molecule_e": -0.68, "binding_energy_eV": {"r²SCAN+rVV10": -2.49, "rev-vdW-DF2": -2.27, "optB88-vdW": -2.47, "HSE06-D3(BJ)": -2.83, "spread": "0.56 eV (22%)"}, "vibrations": "calculated", "desorption": {"log10_prefactor_per_second_at_400_C": 18.3, "log10_rate_constant_per_second": {"r²SCAN+rVV10": [-4.3, 0.8, 3.9], "rev-vdW-DF2": [-2.2, 2.4, 5.2], "optB88-vdW": [-4.1, 0.9, 4.1], "HSE06-D3(BJ)": [-7.5, -1.8, 1.9], "spread": [5.3, 4.2, 3.3]}}}, "fastest_reaction_by_r²SCAN+rVV10_at_400_C": {"equation": "N–H* + MoCl₅ → N–MoCl₄* + HCl", "sort": "exchange of its Cl with the face's N–H", "lengths_at_its_top_Å": {"N–H, parting": 3.25, "Mo–Cl, parting": 3.53, "Mo–N, forming": 1.92}, "vibrations": "calculated", "log10_prefactor_per_second_at_400_C": 12.4, "notes_on_the_results": {"doubts": ["At its path's end the HCl has given its proton to another atom, so its desorption energy includes its forming again."]}}, "other_reactions": [{"equation": "MoCl₅ → MoCl₅*, with new covalent bonds", "r²SCAN+rVV10": {"reaction_energy_eV": -1.59}, "notes_on_the_results": {"doubts": ["At 400 °C its product mostly falls back."]}}], "notes_on_the_results": {"doubts": ["One of the face's protons moved to, or well towards, another atom under the bound molecule. The binding includes that, and no barrier to it was searched for."]}}}, "inhibitor_on_the_clean_surfaces": {"Mo(110)": {"cell": "1.12 nm², 64 atoms before the gas, 3×3 k-points and 510 eV", "whole_molecule": {"held_by": "2 bonds between its S and the face's Mo", "shortest_distances_Å": {"its S to the face's Mo": 2.43}, "bader_charge_of_the_bound_molecule_e": -0.29, "binding_energy_eV": {"r²SCAN+rVV10": -2.26, "rev-vdW-DF2": -2.03, "optB88-vdW": -2.06, "spread": "0.23 eV (10%)"}, "vibrations": "calculated", "desorption": {"log10_prefactor_per_second_at_400_C": 18.2, "log10_rate_constant_per_second": {"r²SCAN+rVV10": [-2.7, 2.0, 4.9], "rev-vdW-DF2": [-0.5, 3.7, 6.3], "optB88-vdW": [-0.8, 3.4, 6.1], "spread": [2.2, 1.7]}}}, "fastest_reaction_by_r²SCAN+rVV10_at_400_C": {"equation": "HexSH → C₆H₁₃S* + H*, by S–H scission", "doubts": ["Some of these results are doubtful; see the notes after them."], "sort": "scission of its S–H bond", "bader_charge_of_the_gas's_atoms_at_its_end_e": -1.13, "vibrations": "calculated", "notes_on_the_results": {"doubts": ["No barrier was found on the path to its product, so its rate is an upper limit."]}}, "other_reactions": [{"equation": "HexSH → C₆H₁₃* + S* + H*, in which further bonds part too", "doubts": ["Some of these results are doubtful; see the notes after them."], "notes_on_the_results": {"doubts": ["Bonds other than its own changed too, and the energies include that.", "On its path the molecule comes near its periodic image, so the values include that contact."]}}]}, "Si₃N₄": {"whole_molecule": {"held_by": "1 hydrogen bond between its H and the face's N and 1 hydrogen bond between its S and the face's H", "shortest_distances_Å": {"its H to the face's N": 2.12, "its S to the face's H": 2.48}, "bader_charge_of_the_bound_molecule_e": -0.03, "binding_energy_eV": {"r²SCAN+rVV10": -0.86, "rev-vdW-DF2": -0.8, "optB88-vdW": -1.03, "HSE06-D3(BJ)": -1.02, "ωB97M-V": -0.9, "spread": "0.23 eV (27%)"}, "vibrations": "calculated", "desorption": {"log10_prefactor_per_second_at_400_C": 17.6, "log10_rate_constant_per_second": {"r²SCAN+rVV10": [10.5, 12.1, 13.1], "rev-vdW-DF2": [11.1, 12.5, "at once"], "optB88-vdW": [8.9, 10.9, 12.1], "HSE06-D3(BJ)": [9.0, 11.0, 12.1], "ωB97M-V": [10.1, 11.8, 12.8], "spread": [2.2, null]}}}, "fastest_reaction_by_r²SCAN+rVV10_at_400_C": {"equation": "NH₂* + HexSH → C₆H₁₃S* + NH₃", "sort": "condensation of its S–H with the face's N–H group", "lengths_at_its_top_Å": {"S–H, parting": 2.35, "H–N, forming": 1.02, "Si–S, forming": 2.83}, "reaction_energy_with_the_by_product_in_the_gas_eV": {"r²SCAN+rVV10": -0.37, "rev-vdW-DF2": -0.38, "optB88-vdW": -0.53, "HSE06-D3(BJ)": -0.55}, "desorption_barrier_of_the_by_product_eV": {"r²SCAN+rVV10": 0.55, "rev-vdW-DF2": 0.52, "optB88-vdW": 0.58, "HSE06-D3(BJ)": 0.56, "ωB97M-V": 0.54, "spread": "0.06 eV (11%)"}, "vibrations": "calculated", "log10_prefactor_per_second_at_400_C": 11.4}, "other_reactions": [{"equation": "HexSH → C₆H₁₃S* + H*, by S–H scission, opening one of the face's Si–N bonds", "notes_on_the_results": {"doubts": ["At 400 °C its product mostly falls back."]}}]}}, "inhibitor_layers": {"Mo(110)": {"form": "a layer of C₆H₁₃S from HexSH, held by S–Mo bonds (HexSH → C₆H₁₃S* + ½ H₂)", "molecules_in_the_cell": 9, "molecules_per_nm2": 5.9, "height_Å": 10.2, "bonds_to_the_face": {"S–Mo": {"for_each_molecule": 3.0, "mean_Å": 2.52}}, "share_of_the_face_hidden_from_above": 1.0, "widest_opening_from_above_Å": 0.0, "widest_opening_with_one_missing_Å": 0.0, "energy_of_adding_the_first_eV": {"r²SCAN+rVV10": -3.24, "rev-vdW-DF2": -2.99, "optB88-vdW": -3.0, "spread": "0.25 eV (8%)"}, "loss_by_heat": {"equation": "C₆H₁₃S* → C₆H₁₃* + S*", "doubts": ["Some of these results are doubtful; see the notes after them."], "reaction_energy_eV": {"r²SCAN+rVV10": 0.16, "rev-vdW-DF2": 0.11, "optB88-vdW": 0.18, "spread": "0.07 eV (44%)"}, "vibrations": "estimated", "log10_rate_of_crossing_its_top_per_molecule_per_second": {"r²SCAN+rVV10": [6.1, 7.7, 8.8], "rev-vdW-DF2": [6.5, 8.0, 9.1], "optB88-vdW": [6.6, 8.1, 9.1], "spread": [0.5, 0.4, 0.3]}, "notes_on_the_results": {"doubts": ["By r²SCAN+rVV10 at 400 °C its product mostly falls back, so its rate of crossing is an upper limit on its decomposing by this path.", "In C₆H₁₃S* → C₆H₁₃* + S* nothing was followed to the gas. Its products lie where the path ended, which may be far above their lowest places. So the molecule may decompose nearly as fast as it crosses that top.", "The layer is crowded, in that its weakest molecule gains 0.6 eV less than a lone one in r²SCAN+rVV10. Any one molecule's loss can relieve that, so a fast loss may only thin the layer."]}}}, "Si₃N₄": {"form": "a layer of C₆H₁₃S and H from HexSH, held by S–Si bonds, in which each molecule has opened one of the face's own bonds (HexSH → C₆H₁₃S* + H*)", "doubts": ["Some of these results are doubtful; see the notes after them."], "molecules_in_the_cell": 3, "molecules_per_nm2": 2.6, "height_Å": 6.6, "bonds_to_the_face": {"S–Si": {"for_each_molecule": 1.0, "mean_Å": 2.17}}, "share_of_the_face_hidden_from_above": 0.83, "widest_opening_from_above_Å": 3.3, "widest_opening_with_one_missing_Å": 3.1, "face's_protons_left_in_the_cell": {"N–H": 18}, "energy_of_adding_the_first_eV": {"r²SCAN+rVV10": -1.61, "rev-vdW-DF2": -1.46, "optB88-vdW": -1.68, "HSE06-D3(BJ)": -1.76, "ωB97M-V": -1.62, "spread": "0.30 eV (19%)"}, "notes_on_the_results": {"doubts": ["By r²SCAN+rVV10 this form wouldn't be taken up in 100 s at 100 Pa and then stay for a second, between 100 and 300 °C, so the layer may not form.", "Its first molecule's energy is -1.61 eV in r²SCAN+rVV10, where the separate calculation of its reactions on the clean face gave -0.88, at another site or in another pose or cell."]}}}, "precursor_on_a_full_layer": {"Mo(110)": {"note": "These take the layer as given, though r²SCAN+rVV10 doesn't show it to stay at 250 or 400 or 550 °C.", "cell": "1.54 nm², with 268 atoms in the slab and its layer, 2×2 k-points and a cutoff of 510 eV", "doubts": ["Some of these results are doubtful; see the notes after them."], "whole_molecule": {"held_by": "the charge that it has traded with the surface, with no bond or hydrogen bond, going by distances", "shortest_distances_Å": {"its Mo to an inhibitor's H": 2.79}, "height_of_its_Mo_above_the_undisturbed_layer's_highest_heavy_atom_Å": 3.0, "bader_charge_of_the_bound_molecule_e": -0.59, "binding_energy_eV": {"r²SCAN+rVV10": -1.46, "rev-vdW-DF2": -1.15, "optB88-vdW": -1.34, "spread": "0.31 eV (21%)"}, "vibrations": "estimated", "desorption": {"log10_prefactor_per_second_at_400_C": 16.8, "log10_rate_constant_per_second": {"r²SCAN+rVV10": [4.1, 7.0, 8.8], "rev-vdW-DF2": [7.2, 9.4, 10.7], "optB88-vdW": [5.3, 7.9, 9.5], "spread": [3.1, 2.4, 1.9]}}}, "notes_on_the_results": {"doubts": ["The bound precursor is partly or wholly an ion, with no bond to the face or the layer. Such ions repel, so this binding holds only for about one to a cell, and doesn't show that they would fill the sites. No hybrid checked that transfer of charge, which semilocal functionals tend to overstate."]}}, "Si₃N₄": "It wasn't calculated, since this layer isn't shown to stay at any of these temperatures, by any of the methods."}, "precursor_on_a_layer_with_one_molecule_missing": {"Mo(110)": {"note": "These take the layer as given, though r²SCAN+rVV10 doesn't show it to stay at 250 or 400 or 550 °C.", "cell": "1.54 nm², with 248 atoms in the slab and its layer, 2×2 k-points and a cutoff of 510 eV", "doubts": ["Some of these results are doubtful; see the notes after them."], "not_searched": ["The products of scission of its Mo–Cl bond didn't keep their bonds as DFT relaxed them."], "whole_molecule": {"held_by": "the charge that it has traded with the surface, with no bond or hydrogen bond, going by distances", "shortest_distances_Å": {"its Cl to an inhibitor's H": 2.79}, "height_of_its_Mo_above_the_undisturbed_layer's_highest_heavy_atom_Å": 2.2, "bader_charge_of_the_bound_molecule_e": -0.66, "binding_energy_eV": {"r²SCAN+rVV10": -1.8, "rev-vdW-DF2": -1.43, "optB88-vdW": -1.67, "spread": "0.37 eV (21%)"}, "vibrations": "estimated", "desorption": {"log10_prefactor_per_second_at_400_C": 16.8, "log10_rate_constant_per_second": {"r²SCAN+rVV10": [0.8, 4.4, 6.7], "rev-vdW-DF2": [4.4, 7.2, 8.9], "optB88-vdW": [2.1, 5.5, 7.5], "spread": [3.6, 2.8, 2.2]}}}, "notes_on_the_results": {"doubts": ["The whole precursor binds more strongly once it has entered between the inhibitors, which is listed as a reaction.", "The bound precursor is partly or wholly an ion, with no bond to the face or the layer. Such ions repel, so this binding holds only for about one to a cell, and doesn't show that they would fill the sites. No hybrid checked that transfer of charge, which semilocal functionals tend to overstate.", "The search met a form of the layer that lies 0.24 eV below the one that it was given, and its energies count from that."]}}, "Si₃N₄": "It wasn't calculated, since this layer isn't shown to stay at any of these temperatures, by any of the methods."}, "comparison": {"about": "These are calculated steps on ideal slabs, and no forecast of whether or where a film grows, even where the methods agree. A rule that we built on such steps called 22 of 50 published cases of selective deposition rightly (44%), where always saying “no selectivity” gets 25. What follows comes from the same states as the rates above. The precursor's uptake is how often an empty site gains it for at least a second. Where the bound molecule stays that long, every collision is assumed to count, less any that a calculated saddle before that state turns back. Otherwise it's the collisions times the chance of its likeliest reaction that leaves its central atom there. It has a range where a product can fall back or carry that atom off, or where the whole molecule, if it ignored its neighbours, would fill most sites but leaves within a second, as the further step that uses that state up takes a second or no time. Where r²SCAN+rVV10 has a by-product leave within that second, its calculated exit is the further step, and gives no range. By our own criterion the inhibitor stays where a lone molecule takes the layer's form within 100 s at 100 Pa, and then can't return to the gas within a second. A form that loses an H to a metal, or an acidic one to a bare metallic nitride's N or a metal's adsorbed O (whose hop to the metal is assumed), stays instead unless it's over 0.2 eV uphill in free energy, with that H adsorbed or gone as H₂ at 0.1 Pa, and always where we lack the H's energy. The layer is then taken to be complete, unless heat removes one of its molecules, or takes one over the top of a scission on a metal (other than a β hydrogen's), within a second, which may only thin it, and the precursor then has no rate. Nor has it where a form that wouldn't last crosses such a top, or loses one of two fragments other than H, sooner than it returns to the gas. Otherwise, where no form stays the surface is taken to be clean, though a few molecules may still break there, and where only another form does, whose layer wasn't calculated, the precursor has no rate. A layer is full by our own cut-off on what a further molecule gains, and a missing molecule's site is as it was before the inhibitor came. Further bonds, cross-links and reactions of a molecule's leftover ligands are left out, and only a few sorts of loss were searched. A form that has given off a by-product is assumed not to return, though on a hydroxylated oxide it might, by taking a neighbouring OH's proton.", "the_inhibitor's_fate": {"Mo(110)": {"r²SCAN+rVV10": ["thins or decomposes", "thins or decomposes", "thins or decomposes"], "rev-vdW-DF2": ["thins or decomposes", "thins or decomposes", "thins or decomposes"], "optB88-vdW": ["thins or decomposes", "thins or decomposes", "thins or decomposes"]}, "Si₃N₄": {"r²SCAN+rVV10": ["has no known fate (its layer's energies and a lone molecule's disagree)", "doesn't stay", "doesn't stay"], "rev-vdW-DF2": ["has no known fate (its layer's energies and a lone molecule's disagree)", "doesn't stay", "doesn't stay"], "optB88-vdW": ["has no known fate (its layer's energies and a lone molecule's disagree)", "stays in another form", "stays in another form"], "HSE06-D3(BJ)": ["has no known fate (its layer's energies and a lone molecule's disagree)", "stays in another form", "stays in another form"], "ωB97M-V": ["doesn't stay by the paths that were found", "doesn't stay", "doesn't stay"]}}, "log10_of_the_precursor's_uptake_on_Mo(110)_over_that_on_Si₃N₄": {"without the inhibitor": {"r²SCAN+rVV10": [0.0, 0.1, 0.5], "rev-vdW-DF2": [0.0, 0.5, "0.4 to 1.4"], "optB88-vdW": [0.0, 0.0]}}, "at_400_C": {"the inhibitor": "By r²SCAN+rVV10, on Mo(110) the inhibitor thins or decomposes, and on Si₃N₄ it doesn't stay. On Mo(110) heat breaks up a better-held molecule of the layer in very roughly 10^-8 s (C₆H₁₃S* → C₆H₁₃* + S*, +0.2 eV), though its fragments may rejoin. What that leaves can differ from the calculated gap. On Si₃N₄ the inhibitor would react in about 10^3.2 s, so a longer dose or a slightly lower barrier would leave some of it. By optB88-vdW and HSE06-D3(BJ), on Si₃N₄ it stays in another form.", "without the inhibitor": "By r²SCAN+rVV10, on Mo(110) the precursor binds by 6.8 eV and stays, and is assumed to be taken up at every collision, which is an upper limit, as any barrier on its way in is left out. On Si₃N₄ the precursor is taken up by reacting (N–H* + MoCl₅ → N–MoCl₄* + HCl), at about 10^4 s⁻¹. On Si₃N₄ that uptake is an empty site's, but most sites hold the whole molecule, and so react at about 10^2 s⁻¹. Its calculated uptake is within tenfold on the two by all 3 methods. It's over 1 s⁻¹ on both by all 3 methods."}}, "run_times": {"about": "Measured hours of all the calculations that this pair draws on, most of which other records share. A card is a GPU.", "programs": ["dft", "dft", "PET-MAD-S 1.6.0", "simple-dftd3 1.7"], "r²SCAN+rVV10": {"core_hours": 2452.04}, "rev-vdW-DF2": {"core_hours": 274.75}, "optB88-vdW": {"core_hours": 307.36}, "HSE06-D3(BJ)": {"core_hours": 1.6, "card_hours": 0.13}, "ωB97M-V": {"core_hours": 3.02, "card_hours": 0.11}, "searches, and other runs": {"core_hours": 905.54, "card_hours": 0.23}}}